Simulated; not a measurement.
{"formula": "La3NiFeS7", "space_group": "P6_3", "property": "band gap and magnetic moments under pressure", "method": {"name": "r²SCAN, from cells of slightly less and more volume with the shape and atoms relaxed, at 0 K", "program": "dft", "known_error": "In our tests of r²SCAN on nine mostly stiff crystals without moments, the gap's dE/d ln V was on average 1.0 eV from the measured one and its dE/dP 7 meV per GPa, though a soft crystal's error per GPa can be many times that, and those tests say nothing of a magnet's slopes."}, "notes": ["The remaining notes are on the crystal's structure and ground state.", "r²SCAN can choose the wrong magnetic order, or give one to a crystal that really has none."], "caution": "The crystal's structure or ground state is in some doubt; see the notes after the results.", "structure": {"cell": {"a": 10.166, "c": 6.031}, "sites": [["La", "6c", 0.145, 0.3739, 0], ["Ni", "2a", 0, 0, 0.2918], ["Fe", "2b", "1/3", "2/3", 0.4176], ["S", "2b", "1/3", "2/3", 0.787], ["S", "6c", 0.0877, 0.2238, 0.5509], ["S", "6c", 0.0979, 0.5778, 0.2798]], "relaxed_in": "r²SCAN", "starting_structure": "a calculated one from the Alexandria database"}, "values": {"gap_slope_with_pressure_meV_per_GPa": -22.6, "gap_slope_with_log_volume_eV": 1.18, "least_direct_gap_slope_with_log_volume_eV": 1.05, "log_moment_slope_with_log_volume": 0.2, "hydrostatic_bulk_modulus_GPa": 52.1}, "ground_state": {"method": "r²SCAN", "program": "dft", "energy_above_hull_meV_per_atom": 0, "band_gap_eV": 1.37, "magnetic_order": "antiferromagnetic"}, "notes_on_the_results": {"notes": ["With 2% less and more volume (steps of 0.02 in ln V), and the shape and atoms relaxed, in the same magnetic order, the pressure changes by +1.11 and −0.97 GPa, which is a bulk modulus of 52.1 GPa. Each 1% of volume changes a by 0.10% and c by 0.79%.", "The r²SCAN gap changes by −24 meV when squeezed and by +23 meV when stretched, so dE/d ln V is 1.18 eV and dE/dP is −22.6 meV per GPa.", "The least direct gap changes by −21 meV when squeezed and by +21 meV when stretched, so its dE/d ln V is 1.05 eV and its dE/dP is −20.1 meV per GPa.", "The integral of the spin density's size, which is 0.56 μB per atom, changes by −0.42% when squeezed and by +0.36% when stretched, so d ln m/d ln V is 0.20.", "The remaining notes are on the crystal's structure and ground state.", "Without a U, the gap in r²SCAN of a compound with moments on an open d shell can be several times too narrow."]}, "run_times": {"this_property": ["r²SCAN relaxation in a fixed cell, 7 runs (24 atoms, 96 k-points, spin-polarised): from 36 s (1 step) to 1.8 min (5 steps) on 16 vCPUs (AMD EPYC), summing to 8.3 min.", "r²SCAN single point with band energies, 3 runs (24 atoms, 96 k-points, bands at 42 k-points, spin-polarised): 55 to 61 s each on 16 vCPUs (AMD EPYC), summing to 2.9 min.", "Together these used 3.0 vCPU-hours."]}}